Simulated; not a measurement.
{"material": "amorphous Ta₅₆Si₄₄ oxide", "family": "amorphous high-κ oxides", "design": {"base": "Ta", "second": "Si", "second_percent": 44, "third": null, "third_percent": 0, "fourth": null, "fourth_percent": 0, "nitrogen": 0}, "nominal_atomic_percent": {"O": 69.51, "Si": 13.41, "Ta": 17.07}, "method": "The learned potential PET-MAD-S 1.6 cooled 6 melts of about 100 atoms (starting temperature 4100 to 4500 K) at 91 to 99 K/ps, with its pressure corrected to DFT's, to 45% of their starting temperature, and then to 300 K in a few ps. r²SCAN+rVV10 then relaxed each glass's atoms and volume at 0 K. Springs kept the hot anions from pairing. So fast a quench leaves more disorder than a real glass has, and the composition may really crystallise or unmix. VASP then calculated the cells in r²SCAN+rVV10 at one k-point, without spin. A cell counts as relaxed if no force is over 0.15 eV/Å. A learned potential proposes how the ions follow a strain or a field, and directions in which it slides are pinned. That can leave one cell's modulus a fifth too high. The moduli are Voigt's averages, an upper bound. Neighbours are counted within 1.32 times the cation's usual distance to its three nearest anions, and their means are over the cations. The mean bond length averages each kind of bond's median. The formation energy is from the elements' crystals and molecules, whose runs had their own cutoff and k-meshes, with no correction. The electrons' responses are plain r²SCAN's. The spectrum is of independent electrons on a finer mesh, with the empty bands raised by HSE06's shift. Tauc's line is fitted where α is 30,000 to 200,000 per cm, and no gap is given where it ends well below the cells' lowest transitions. The index is at 633 nm, from ε∞ in a finite field, with that spectrum's dispersion.", "check_against_measurements": {"summary": "Against measurements on dense films and bulk glasses of oxides and oxynitrides, this method's mean error, and its root-mean-square error in a change, were: density 1% low and 5% (45 cases); Young's modulus 18% low and 21% (29 cases); index 1% high and 3% (34 cases); dielectric constant κ 3% low and 37% (76 cases); Tauc gap 13% low and 23% (31 cases, and 1 with no value). Over amorphous materials of all sorts, they were 1% high and 2% for 50 bond lengths, and 1% high and 13% for 53 coordination numbers. No formation energy or thermal conductivity was compared.", "properties": {"density": {"bar": "met", "least_change_taken_as_resolved": "12%"}, "Young's modulus": {"bar": "missed, with an error in a change of 21% (23% among films), against a bar of 11% and 64% for predicting no change", "least_change_taken_as_resolved": "26%"}, "refractive index": {"bar": "missed, with an error in a change of 4.1% among films, against a bar of 3.5% and 19% for predicting no change", "least_change_taken_as_resolved": "7%"}, "dielectric constant κ": {"bar": "missed, with an error in a change of 37% (45% among films), against a bar of 15% and 90% for predicting no change", "least_change_taken_as_resolved": "57%"}, "Tauc gap": {"bar": "missed, with an error in a change of 23%, against a bar of 9% and 39% for predicting no change", "least_change_taken_as_resolved": "26%"}, "mean bond length": {"bar": "missed, with an error in a change of 2.7% among films, against a bar of 2% and 22% for predicting no change", "least_change_taken_as_resolved": "4%"}, "mean coordination number": {"bar": "missed, with an error in a change of 13% (15% among films), against a bar of 10% and 69% for predicting no change", "least_change_taken_as_resolved": "17%"}}}, "density_g_per_cm3": {"mean": 5.16, "standard_error": 0.122, "cells": 6}, "youngs_modulus_gpa": {"mean": 76.816, "standard_error": 4.171, "cells": 6}, "refractive_index": {"mean": 1.785, "standard_error": 0.016, "cells": 4}, "static_dielectric_constant": {"mean": 9.139, "standard_error": 0.659, "cells": 4}, "tauc_gap_ev": {"mean": 5.009, "standard_error": 0.068, "cells": 4}, "mean_coordination": {"mean": 4.787, "standard_error": 0.055, "cells": 6}, "mean_bond_length_angstrom": {"mean": 1.818, "standard_error": 0.005, "cells": 6}, "formation_energy_ev_per_atom": {"mean": -2.985, "standard_error": 0.005, "cells": 6}, "reuss_lower_bound_on_youngs_modulus_gpa": 70.242, "neighbours": {"O": {"Si": {"number": 0.777, "median_distance_angstrom": 1.622}, "Ta": {"number": 1.324, "median_distance_angstrom": 1.933}}, "Si": {"O": {"number": 4.0, "median_distance_angstrom": 1.622}}, "Ta": {"O": {"number": 5.412, "median_distance_angstrom": 1.933}}}, "spectrum": {"note": "Near and below the gap it includes the defect states that so fast a quench leaves.", "photon_energy_ev": [4.0, 4.5, 5.0, 5.5, 6.0, 6.5, 7.0, 7.5, 8.0], "epsilon_2": [0.0, 0.0, 0.028, 0.41, 1.511, 2.856, 3.423, 3.286, 2.958]}, "notes_on_the_results": {"remarks": ["HSE06's highest filled and lowest empty levels at Γ, which may be a defect's, lie 5.14, 5.08, 4.76, 5.14 eV apart in the cells. It puts the six levels on each side of the gap 1.10 eV further apart, on average, than r²SCAN does.", "Tauc's line is fitted to the cells' mean r²SCAN spectrum of independent electrons, raised by that much, where α is 30,000 to 200,000 cm⁻¹. α first reaches 10,000 cm⁻¹ at 5.20 eV and 100,000 cm⁻¹ at 5.70 eV.", "The cells' own indices are 1.791, 1.740, 1.815, 1.793, and those cells' mean density is 5.022 g/cm³."]}, "run_times": ["melt and quench on the learned potential PET-MAD-S 1.6 (with VASP's single points, to correct its pressure), 6 runs (98 to 102 atoms): 6,435 to 11,784 s each on 4 vCPUs (AMD EPYC).", "r²SCAN+rVV10 relaxation in VASP, 6 runs (98 to 102 atoms): 478 to 1,352 s each on 16 vCPUs (AMD EPYC).", "r²SCAN response to a field in VASP, 4 runs (98 to 102 atoms): 1,201 to 3,698 s each on 16 vCPUs (AMD EPYC, Intel Xeon).", "r²SCAN+rVV10 force constants in VASP, 4 runs (98 to 102 atoms): 814 to 1,143 s each on 16 vCPUs (AMD EPYC).", "r²SCAN+rVV10 elastic constants in VASP, 6 runs (98 to 102 atoms): 890 to 1,571 s each on 16 vCPUs (AMD EPYC, Intel Xeon).", "HSE06 levels in VASP, 4 runs (98 to 102 atoms): 170 to 299 s each on 16 vCPUs (AMD EPYC, Intel Xeon).", "r²SCAN optical spectrum in VASP, 4 runs (98 to 102 atoms): 394 to 1,094 s each on 16 vCPUs (AMD EPYC).", "r²SCAN response to a field in VASP (again, by damped steps, as the Born charges had missed their sum rule), 3 runs (98 to 102 atoms): 2,968 to 4,020 s each on 16 vCPUs (AMD EPYC, Intel Xeon)."]}